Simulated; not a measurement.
{"formula": "C6H12MgO14P2", "space_group": "P-1", "property": "effective masses", "method": {"name": "r²SCAN+rVV10 without spin–orbit coupling or phonons, as the bare bands' conductivity masses, averaged over each edge's carriers at 300 K", "program": "The DFT code and BoltzTraP2 26.3.1"}, "notes": ["A carrier's mass is the harmonic mean over directions.", "The distance to the next band is the least at one k-point, among the states within 0.1 eV of the edge.", "A density-of-states mass gives the effective density of states at 300 K, and can lie under the conductivity mass where a band isn't parabolic.", "Values are capped at 50 mₑ. A heavier mass is only rough, and the interpolation's noise can make it far too light.", "Coordinates of k are in the reciprocal axes of the conventional cell.", "The remaining notes are on the crystal's structure and ground state.", "The gap in r²SCAN+rVV10 is typically 20 to 30% too narrow, by our tests."], "caution": "Some of these results are doubtful; see the notes after them.", "structure": {"cell": {"a": 5.046, "b": 5.302, "c": 11.8, "alpha": 87.04, "beta": 88.69, "gamma": 86.47}, "sites": [["Mg", "1a", 0, 0, 0], ["H", "2i", 0.0604, 0.9954, 0.4005], ["H", "2i", 0.2127, 0.1545, 0.7996], ["H", "2i", 0.3022, 0.0626, 0.2839], ["H", "2i", 0.3783, 0.7563, 0.8361], ["H", "2i", 0.4515, 0.3053, 0.5551], ["H", "2i", 0.4408, 0.1263, 0.8883], ["C", "2i", -0.0195, 0.6417, 0.6744], ["C", "2i", 0.1358, 0.1261, 0.3364], ["C", "2i", 0.209, 0.5689, 0.5989], ["P", "2i", 0.2663, 0.4928, 0.1354], ["O", "2i", 0.0879, 0.5482, 0.2494], ["O", "2i", 0.1576, 0.2845, 0.0755], ["O", "2i", 0.2747, 0.7527, 0.0784], ["O", "2i", 0.2794, 0.0471, 0.8632], ["O", "2i", 0.2979, 0.3313, 0.6106], ["O", "2i", 0.3009, 0.7243, 0.5302], ["O", "2i", 0.4486, 0.5823, 0.8188]], "relaxed_in": "r²SCAN+rVV10", "starting_structure": "a measured one from the Crystallography Open Database"}, "values": {"electron_mass_mₑ": 4.0, "electron_masses_by_direction_mₑ": {"at 4° from a": 1.5, "at 5° from the normal to the ac plane": 11, "normal to the ab plane": "over 50"}, "electron_density_of_states_mass_mₑ": 6.6, "effective_density_of_conduction_states_at_300_K_per_cm3": 4.3e+20, "conduction_bottom_at": "zone-boundary point k = (0.5, 0.5, 0)", "distance_to_the_next_conduction_band_eV": 0.3, "hole_mass_mₑ": 9.7, "hole_masses_by_direction_mₑ": {"at 4° from b": 5.2, "at 4° from the normal to the bc plane": 9.9, "at 2° from the normal to the ab plane": "over 50"}, "hole_density_of_states_mass_mₑ": 7.4, "effective_density_of_valence_states_at_300_K_per_cm3": 5e+20, "valence_top_at": "zone-boundary point k = (0.5, 0.5, 0.5)", "distance_to_the_next_valence_band_eV": 0.05}, "ground_state": {"method": "r²SCAN+rVV10", "program": "dft", "energy_above_hull_meV_per_atom": 132, "magnetic_order": "none"}, "notes_on_the_results": {"notes": ["The conduction band comes within 0.02 eV of its bottom at the zone-boundary point k = (0.5, 0.5, 0.5) too.", "Electrons, whose edge lies at the zone-boundary point k = (0.5, 0.5, 0): 1.50 mₑ at 4° from a, 11.0 at 5° from the normal to the ac plane and 960 normal to the ab plane, with a harmonic mean of 3.95. Their band comes within 0.02 eV of that edge at the zone-boundary point k = (0.5, 0.5, 0.5), where the gap counts as direct. Their density-of-states mass, with all bands and valleys, is 6.63 mₑ. At the edge's own wavevector, the next band lies 0.38 eV higher. Among the states within 0.1 eV of the edge, that vertical distance falls to about 0.30 eV.", "Holes, whose edge lies at the zone-boundary point k = (0.5, 0.5, 0.5): 5.19 mₑ at 4° from b, 9.86 at 4° from the normal to the bc plane and 62 at 2° from the normal to the ab plane, with a harmonic mean of 9.68. Their density-of-states mass, with all bands and valleys, is 7.37 mₑ. At the edge's own wavevector, the next band lies 0.07 eV lower. Among the states within 0.1 eV of the edge, that vertical distance falls to about 0.05 eV.", "The remaining notes are on the crystal's structure and ground state.", "Its volume ends 6% smaller than in the measured structure from which it began. The calculation leaves out thermal and zero-point expansion."], "on_the_method": {"known_error": "We have no test on bands as narrow as its electrons' and holes', whose masses depend strongly on the functional, and whose real carriers often hop as small polarons."}}, "run_times": {"this_property": ["r²SCAN+rVV10 single point with band energies, 5 runs (35 atoms, 32 k-points): from 8 s (bands at 1 k-point) to 27 s (bands at 320 k-points) on 16 vCPUs (AMD EPYC), summing to 92 s.", "BoltzTraP2, band interpolation and Boltzmann transport (35 atoms, 4 bands, 344 irreducible k-points): 3 s on 4 vCPUs (Intel Xeon).", "Together these used 25 vCPU-minutes."]}}